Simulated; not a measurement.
{"formula": "KCN", "space_group": "Pmmn", "property": "an error bar on a formation energy", "method": {"name": "BEEF-vdW's ensemble, starting from the crystal as relaxed in r²SCAN", "program": "VASP 6.6.1", "settings": {"compare": "elements"}, "run_in": "BEEF-vdW", "as_run": ["Energies in BEEF-vdW, by VASP. Each spread is one standard deviation over its ensemble of functionals, with the structures and densities held.", "The crystal was relaxed again in BEEF-vdW, and its volume grew by 6.7%."], "by_quantity": ["formation energy: BEEF-vdW, with its ensemble's spread"], "in_general": "The crystal, its elements and competing phases are relaxed in BEEF-vdW, a trained functional with an ensemble of variants (Wellendorff et al., 2012). Of our 124 nonmagnetic compounds, 65% had a measured enthalpy within one spread. BEEF-vdW's formation enthalpies were 0.18 eV per atom too shallow for insulators, 0.12 for carbides, nitrides and borides, and about right for intermetallics. The spread misses errors that all variants share, as in NiO. VASP gives the energies, their parts, forces and stresses, and ASE makes the ensemble's members from the parts. Our own scripts step the structures to their minima, take differences between phases, and work out the members' spread and shares.", "caveats": ["At room temperature it is cubic, with its CN ions oriented at random. This is the ordered orthorhombic form that it takes when cold."]}, "notes": ["Energies in BEEF-vdW, by VASP. Each spread is one standard deviation over its ensemble of functionals, with the structures and densities held.", "It wasn't set against any competing phase."], "structure": {"origin_choice": 2, "cell": {"a": 4.203, "b": 6.08, "c": 5.298}, "sites": [["K", "2a", 0.25, 0.25, 0.2239], ["C", "2b", 0.25, 0.75, 0.3604], ["N", "2b", 0.25, 0.75, 0.1397]], "relaxed_in": "r²SCAN", "starting_structure": "a calculated one from the Materials Cloud three-dimensional crystals database, as copied in the data set Massive Atomic Diversity"}, "values": {"formation_energy_in_BEEF-vdW_in_eV_per_atom": -0.404, "spread_of_the_formation_energy_over_BEEF-vdW's_ensemble_in_eV_per_atom": 0.132}, "notes_on_the_results": {"notes": ["The crystal was relaxed again in BEEF-vdW, and its volume grew by 6.7%.", "Formation energy: −0.404 eV per atom, with a spread of 0.132, from bcc K (space group Im-3m), graphite (space group P6_3/mmc) and N₂ molecules."], "on_the_method": {"uncertainty_of_the_calculation": {"formation energy": "0.13 eV per atom"}}}, "run_times": {"this_calculation": ["VASP, BEEF-vdW single point, 2 runs (6 atoms): 8 s (54 k-points, light settings) and 30 s (144 k-points) on 16 vCPUs.", "The learned potential PET-OMat, finite-difference Hessian to precondition DFT's relaxation (6 atoms): 9 s on 4 vCPUs (AMD EPYC).", "VASP, BEEF-vdW relaxation (6 atoms, 54 k-points, 4 steps): 53 s on 16 vCPUs (Intel Xeon).", "VASP, BEEF-vdW single point with its error ensemble, 4 runs: from 21 s (1 atom, 12×12×12 k-mesh) to 3.0 min (2 atoms, 1 k-point) on 16 vCPUs, summing to 4.3 min.", "Together these used 94 vCPU-minutes."]}}